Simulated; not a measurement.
{"formula": "CuFeTeO6", "space_group": "P4_2nm", "property": "magnetic ground state among collinear orders", "method": {"name": "r²SCAN+U (U = 2.5 eV on Fe)", "program": "dft", "known_error": "On oxides and halides with a U in our tests, it told rightly whether a magnet has a net moment or is an antiferromagnet in 158 of 184, missed measured ordered moments by 0.3 μB on average, and gave an order to 10 of 11 that really have none. Its competing phases and elements may have used one too. Put on one zero, their energies agreed within 0.13 meV per atom in nine of ten, but about one magnetic run in fifty ended in another state."}, "notes": ["The moments are spins alone, and a site's is that within a sphere whose radius is about 0.4 of its atom's shortest bond.", "A label such as O1 counts that element's sites, in the structure's order.", "The values with spin–orbit coupling rest on a further run, with no atom moved and the spins started along c. All the others leave it out.", "r²SCAN binds monovalent Cu in oxides too weakly against divalent Cu and the metal, by about 0.1 eV for each Cu atom in our test against measurement. So it makes Cu₂O unstable against CuO and Cu, though the real one is stable."], "caution": "Some of these results are doubtful; see the notes after them.", "structure": {"cell": {"a": 4.572, "c": 9.062}, "sites": [["Cu", "2a", 0, 0, 0], ["Fe", "2a", 0, 0, 0.3312], ["Te", "2a", 0, 0, 0.666], ["O", "4c", 0.1938, 0.1938, 0.5034], ["O", "4c", 0.1919, 0.1919, 0.8294], ["O", "4c", 0.2005, 0.2005, 0.1662]], "relaxed_in": "r²SCAN+U (U = 2.5 eV on Fe)", "starting_structure": "a calculated one from the Alexandria database"}, "values": {"magnetic_order": "ferrimagnetic", "kind_of_order_is_decided_in_this_method": true, "net_moment_μB_per_formula_unit": 3.0, "magnetisation_T": 0.37, "site_moments_μB": {"Cu": -1.01, "Fe": 3.94, "O1": -0.03, "O2": -0.08, "O3": -0.03}, "with_spin_orbit": {"sizes_of_spin_moments_μB": {"Cu": 1.0, "Fe": 3.94}, "net_spin_moment_μB_per_formula_unit": 3.0}, "without_it_on_the_same_k_points": {"sizes_of_spin_moments_μB": {"Cu": 1.01, "Fe": 3.94}, "net_spin_moment_μB_per_formula_unit": 3.0}, "list_of_orders": [{"order": "the ground state's order (spins opposed in all of the Cu–Fe pairs at 2.98 Å, all at 3.60 Å and all at 6.08 Å)", "energy_meV_per_magnetic_atom": -144}, {"order": "spins opposed in all of the Cu–Fe pairs at 2.98 Å, half at 3.60 Å and all at 6.08 Å", "energy_meV_per_magnetic_atom": -112}, {"order": "spins opposed in none of the Cu–Fe pairs at 2.98 Å, all at 3.60 Å and none at 6.08 Å", "energy_meV_per_magnetic_atom": -109}, {"order": "spins opposed in all of the Cu–Fe pairs at 2.98 Å, half at 3.60 Å and none at 6.08 Å", "energy_meV_per_magnetic_atom": -107}, {"order": "parallel spins", "energy_meV_per_magnetic_atom": 0}]}, "ground_state": {"method": "r²SCAN+U", "program": "dft", "energy_above_hull_meV_per_atom": 2}, "notes_on_the_results": {"notes": ["By their coarse meshes of k-points, the list's energies can be several meV off.", "Spins are opposed in all of the Cu–Fe pairs at 3.00 Å and in all at 3.58 Å.", "This is the lowest state found from 15 collinear starts. The list's distances and energies, per Cu or Fe atom, are from rougher runs with fewer k-points, on the structure relaxed from parallel spins. With the two compared states relaxed and with the full k-points, this state lies 152 meV per Cu or Fe atom below parallel spins. The list leaves out further states, from −99 up. In the list, the state at 0 is a metal.", "The crystal has moments on Cu, which has no U, and in our tests on such compounds the gap in r²SCAN+U was typically a third of HSE06's."]}}